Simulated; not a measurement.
{"formula": "K2AgVS4", "space_group": "Fddd", "property": "the gap in a hybrid made for molecules, with unscreened exchange at long range", "method": {"name": "a long-range corrected hybrid, starting from the crystal as relaxed in r²SCAN+rVV10", "program": "dft", "settings": {"hybrid": "CAM-B3LYP"}, "run_in": "CAM-B3LYP", "as_run": ["The DFT code calculated the crystal as relaxed in r²SCAN+rVV10, with no atom moved, in CAM-B3LYP, which has 19% exact exchange at short range and 65% at long range, with parameters fitted to molecules."], "in_general": "CAM-B3LYP (Yanai et al., 2004) and LC-ωPBE (Vydrov and Scuseria, 2006) lack a crystal's screening. Spin–orbit coupling and zero-point motion are left out. Allowing for those, in our tests CAM-B3LYP's gaps were 1 to 3 eV too wide in semiconductors and main-group oxides, and LC-ωPBE's 4 to 5, reaching 5 and 7 with partly filled d shells. CAM-B3LYP was within about 1 eV in alkali halides and alkaline-earth fluorides. The DFT code gives the levels and the moments. Our own scripts find the band edges, taking levels between the k-mesh's points from a like hybrid of shorter range."}, "notes": ["The DFT code calculated the crystal as relaxed in r²SCAN+rVV10, with no atom moved, in CAM-B3LYP, which has 19% exact exchange at short range and 65% at long range, with parameters fitted to molecules."], "values": {"band_gap_by_CAM-B3LYP_in_eV": 5.07}, "structure": {"origin_choice": 2, "cell": {"a": 5.765, "b": 12.811, "c": 21.943}, "sites": [["K", "16g", 0.125, 0.125, 0.443], ["Ag", "8a", 0.125, 0.125, 0.125], ["V", "8b", 0.125, 0.125, 0.625], ["S", "32h", 0.0787, 0.2733, 0.9332]], "relaxed_in": "r²SCAN+rVV10", "starting_structure": "a measured one from the Crystallography Open Database"}, "notes_on_the_results": {"notes": ["Band gap (CAM-B3LYP): 5.07 eV, indirect, from a point near k = (0.49, 0, 0) to a point near k = (0, 0.67, 0). The least direct gap is 5.19 eV, at a point near k = (0.49, 0, 0). r²SCAN+rVV10's own gap is 1.53 eV, from a point near k = (0.49, 0, 0) to Γ, and its least direct gap is 1.61 eV. Here k is in the reciprocal axes of the conventional cell."]}, "run_times": {"this_calculation": ["CAM-B3LYP single point (16 atoms, 45 k-points): 3.6 min on 16 vCPUs (Intel Xeon).", "The DFT code, double-range-separated hybrid single point with band energies (16 atoms, 45 k-points, bands at 5 k-points): 5.0 min on 16 vCPUs (Intel Xeon).", "Together these used 2.3 vCPU-hours."]}}